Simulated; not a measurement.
{"material": "amorphous Ga₀.₇Ti₀.₃O₁N₀.₄₃ on monolayer MoS₂", "family": "amorphous insulators on monolayer channels", "design": {"channel": "MoS2", "host": "Ga", "guest": "Ti", "share": 0.3, "nitrogen": 0.3}, "what": "one periodic stack of amorphous Ga₀.₇Ti₀.₃O₁N₀.₄₃ and monolayer MoS₂, with two interfaces", "formula": "Ga38Mo12Ti16H8N24O57S24", "method": "A stack is periodic, with one perfect trigonal prismatic sheet of 12 formula units between the two faces of a film of the insulator. The film was melted and quenched alone by the learned potential PET-MAD, with every mass set to 25 u, and four hydrogens on each face, which extra anions balance (two H₂O in an oxide). Restraints kept it within 21 Å, the anions apart, and each hydrogen on an anion near its face. That potential, with D3's dispersion, laid the sheet on the film and set the stack's height. Then r²SCAN+rVV10 relaxed its atoms for up to about eight steps at Γ, and r²SCAN at one other k-point lined up the sheet and the film's middle by the potentials at their atoms. The insulator's edges are medians over 6 cells of the glass alone, which PET-MAD quenched and r²SCAN relaxed. They are from PBE0 with 1/ε∞ of exact exchange, in one snapshot of PET-MAD's zero-point and 300 K vibrations. The sheet is cut from the 2H crystal, as r²SCAN+rVV10 relaxes that. Its edges are the free sheet's in HSE06, each moved as spin–orbit coupling moves r²SCAN's. The code is our DFT code, but for the crystal, the spin–orbit shifts and the glass's ε∞, which are VASP's.", "check_against_measurements": {"summary": "This method failed its check, against 20 barriers for holes by photoemission on MoS₂ and WS₂ of one or more layers. A change of insulator was 1.31 eV off (root mean square), where 0.5 was allowed and predicting no change gives 1.28. The values were 1.0 eV off, and the worst, one each of TiO₂ and ZnO, 2.5 eV. Three changes of channel on silica were 0.95 eV off, against 0.57. Six conduction edges by internal photoemission were from 0.4 eV too low to 1.4 eV too high. These figures are from before hydrogen was tethered to the anions in the melt. The channel's gap, which the barrier for electrons subtracts, is unchecked, as are the density, the permittivity and the bonds.", "properties": {}}, "caveats": ["The barriers rest on the dipoles of the film's faces, which the potential and the assumed amount of hydrogen set, and the standard errors leave that out. The potential feels no long-range field, and nothing keeps a film unpolarised. So a stack's barriers are for the film's middle, between faces whose own can differ by 2 eV. An insulator that is grown on a sheet may meet it quite differently, and its screening of the sheet's gap isn't included.", "A stack has a gap if r²SCAN gives it over 0.3 eV at its one k-point. The others are averaged in, and the mean is unsound if they are the majority.", "By our own rule, a cell is partly crystallised if its cations' strongest Bragg peak is over half a perfect crystal's. Glassy ones have 0.15 to 0.4 of it, and some lie between.", "The hybrid's gaps of these glasses can miss those of real films by about 2 eV either way. Silica's is 9.9 eV against a measured 8.9 (Afanas'ev and Stesmans, 2000).", "The quick quench leaves defects in some films, such as molecules of water, or silicon with under four anions."], "this_stack": {"electron_barrier_ev": 0.875, "hole_barrier_ev": 1.191, "r2scan_gap_at_one_k_point_ev": 0.11}, "mean_of_all_stacks": {"electron_barrier_ev": 0.887, "hole_barrier_ev": 1.184, "percent_with_a_gap": 87.5}, "partly_crystallised": false, "strongest_bragg_peak_of_the_cations": 0.284, "closest_pair_across_without_hydrogen": {"atoms": "S–O", "angstrom": 2.98}, "hydrogens_on_no_anion": 0, "oxygens_with_two_or_more_hydrogens": 0, "quench_ps": 15.3, "structure_from_learned_potential": {"lattice_angstrom": [[11.0, 0.0, 0.0], [-5.5, 9.526, 0.0], [0.0, 0.0, 26.968]], "sites_fractional": [["Mo", 0.1593, 0.6662, 0.0599], ["S", 0.8269, 0.3322, 0.001], ["S", 0.8248, 0.3319, 0.1164], ["Mo", 0.3264, 0.9987, 0.059], ["S", 0.994, 0.6666, 0.0018], ["S", 0.9917, 0.6651, 0.1171], ["Mo", 0.1595, 0.1647, 0.0589], ["S", 0.8273, 0.8327, 0.0014], ["S", 0.8251, 0.8312, 0.1168], ["Mo", 0.3257, 0.4985, 0.0587], ["S", 0.9928, 0.1654, 0.0017], ["S", 0.9931, 0.1649, 0.1169], ["Mo", 0.4931, 0.8324, 0.0588], ["S", 0.1579, 0.5004, 0.0025], ["S", 0.1598, 0.4987, 0.1171], ["Mo", 0.4928, 0.3316, 0.0575], ["S", 0.1592, 0.9979, 0.0016], ["S", 0.1602, 0.9993, 0.1168], ["Mo", 0.6598, 0.6653, 0.0582], ["S", 0.3247, 0.3313, 0.0006], ["S", 0.3273, 0.3321, 0.1159], ["Mo", 0.8259, 0.9981, 0.0592], ["S", 0.4925, 0.6657, 0.0009], ["S", 0.4933, 0.6652, 0.1159], ["Mo", 0.6594, 0.1652, 0.0585], ["S", 0.3255, 0.8314, 0.0017], ["S", 0.3275, 0.8333, 0.1169], ["Mo", 0.826, 0.4989, 0.0585], ["S", 0.4926, 0.1639, 0.0005], ["S", 0.4937, 0.1669, 0.1159], ["Mo", 0.9928, 0.832, 0.0595], ["S", 0.6604, 0.4994, 0.0003], ["S", 0.6573, 0.4975, 0.1148], ["Mo", 0.9924, 0.3318, 0.0594], ["S", 0.6602, 0.9985, 0.0012], ["S", 0.6595, 0.9994, 0.1164], ["N", 0.3275, 0.6269, 0.567], ["Ga", 0.2663, 0.7973, 0.7907], ["Ga", 0.097, 0.9036, 0.3771], ["O", 0.5475, 0.008, 0.5699], ["Ti", 0.5759, 0.1586, 0.5301], ["Ga", 0.9615, 0.3056, 0.5181], ["Ga", 0.1081, 0.1717, 0.5804], ["O", 0.2923, 0.2153, 0.7218], ["Ga", 0.0592, 0.0616, 0.2805], ["Ga", 0.583, 0.043, 0.8038], ["O", 0.0806, 0.0134, 0.5458], ["O", 0.0155, 0.5396, 0.5373], ["Ga", 0.1932, 0.4297, 0.4196], ["Ti", 0.5319, 0.8002, 0.3092], ["O", 0.7594, 0.3341, 0.7338], ["O", 0.1663, 0.0652, 0.3342], ["O", 0.3351, 0.7112, 0.3137], ["O", 0.7758, 0.2855, 0.5405], ["O", 0.5577, 0.4248, 0.7763], ["O", 0.5397, 0.2732, 0.5797], ["O", 0.0678, 0.7894, 0.6637], ["N", 0.4698, 0.774, 0.4882], ["N", 0.228, 0.8901, 0.7396], ["N", 0.0922, 0.2544, 0.3906], ["O", 0.4736, 0.4817, 0.5115], ["Ga", 0.5069, 0.443, 0.4461], ["O", 0.1576, 0.8346, 0.5662], ["N", 0.9482, 0.8828, 0.2594], ["O", 0.5539, 0.3843, 0.6777], ["O", 0.3732, 0.5564, 0.8032], ["O", 0.9669, 0.1416, 0.4959], ["Ti", 0.9672, 0.5769, 0.3565], ["N", 0.0398, 0.3992, 0.8062], ["Ga", 0.984, 0.5448, 0.8072], ["Ti", 0.2907, 0.7639, 0.3733], ["Ga", 0.2146, 0.1798, 0.3911], ["Ga", 0.9011, 0.1436, 0.4215], ["Ga", 0.5076, 0.6428, 0.6536], ["O", 0.3697, 0.0715, 0.5037], ["O", 0.4917, 0.1035, 0.6734], ["N", 0.7206, 0.5584, 0.2272], ["O", 0.2742, 0.6502, 0.7367], ["O", 0.4038, 0.2754, 0.4079], ["Ti", 0.2038, 0.7354, 0.684], ["O", 0.9805, 0.4318, 0.3322], ["Ga", 0.092, 0.1482, 0.701], ["Ti", 0.4317, 0.1208, 0.4353], ["O", 0.1766, 0.5892, 0.4069], ["N", 0.5762, 0.8123, 0.6225], ["O", 0.7423, 0.1254, 0.6565], ["Ti", 0.5324, 0.8349, 0.5567], ["Ti", 0.5529, 0.9056, 0.441], ["Ti", 0.1696, 0.9379, 0.497], ["O", 0.1584, 0.7674, 0.4745], ["O", 0.8455, 0.6664, 0.7274], ["Ga", 0.748, 0.3375, 0.4343], ["N", 0.0755, 0.2342, 0.2728], ["Ga", 0.213, 0.4356, 0.8388], ["N", 0.5114, 0.7263, 0.2406], ["O", 0.285, 0.3313, 0.5827], ["Ga", 0.8218, 0.9501, 0.7886], ["O", 0.2185, 0.4549, 0.9035], ["Ga", 0.1086, 0.4559, 0.7364], ["O", 0.3451, 0.8377, 0.6453], ["Ti", 0.069, 0.583, 0.4667], ["Ga", 0.0298, 0.8413, 0.7267], ["N", 0.6798, 0.7569, 0.8007], ["O", 0.33, 0.477, 0.6661], ["O", 0.669, 0.7453, 0.328], ["Ga", 0.4719, 0.3949, 0.5698], ["O", 0.5171, 0.8024, 0.3829], ["O", 0.1333, 0.5723, 0.6368], ["Ti", 0.8717, 0.9484, 0.4953], ["O", 0.5401, 0.6166, 0.7196], ["N", 0.0155, 0.2838, 0.6976], ["Ga", 0.9101, 0.2907, 0.6334], ["O", 0.9459, 0.8355, 0.477], ["Ga", 0.8323, 0.4698, 0.5664], ["N", 0.8168, 0.4099, 0.6352], ["Ga", 0.8124, 0.1939, 0.7205], ["N", 0.2017, 0.0242, 0.4317], ["Ga", 0.8399, 0.7558, 0.3075], ["O", 0.4501, 0.8525, 0.81], ["Ga", 0.7221, 0.786, 0.3956], ["N", 0.7707, 0.4954, 0.2204], ["O", 0.1512, 0.4546, 0.4861], ["O", 0.5745, 0.5574, 0.6086], ["O", 0.2432, 0.2728, 0.8256], ["O", 0.5897, 0.3154, 0.4699], ["O", 0.594, 0.0848, 0.4701], ["O", 0.7182, 0.8443, 0.5365], ["N", 0.8961, 0.5389, 0.4312], ["O", 0.4041, 0.9469, 0.4054], ["O", 0.4921, 0.14, 0.7796], ["O", 0.5348, 0.8675, 0.7171], ["O", 0.5776, 0.9816, 0.2994], ["N", 0.9283, 0.07, 0.8447], ["O", 0.9074, 0.8411, 0.3713], ["O", 0.8337, 0.14, 0.3548], ["Ga", 0.8532, 0.511, 0.6975], ["O", 0.6215, 0.2205, 0.384], ["Ti", 0.548, 0.9469, 0.6593], ["O", 0.1228, 0.706, 0.832], ["O", 0.021, 0.5687, 0.7314], ["Ga", 0.0594, 0.8934, 0.6083], ["Ti", 0.4475, 0.4074, 0.7179], ["Ga", 0.6622, 0.1173, 0.3438], ["Ga", 0.8813, 0.2109, 0.8272], ["Ti", 0.2264, 0.4672, 0.6099], ["N", 0.7072, 0.2152, 0.8432], ["O", 0.0949, 0.0714, 0.6396], ["N", 0.033, 0.2986, 0.5836], ["Ga", 0.8253, 0.639, 0.4695], ["Ga", 0.3685, 0.0808, 0.7253], ["Ga", 0.0099, 0.2829, 0.3278], ["Ga", 0.6597, 0.3235, 0.7936], ["Ga", 0.2658, 0.6273, 0.239], ["Ga", 0.719, 0.6116, 0.7811], ["N", 0.0041, 0.9942, 0.7504], ["N", 0.754, 0.0752, 0.7732], ["N", 0.1308, 0.7642, 0.3543], ["Ga", 0.3662, 0.5739, 0.4992], ["Ga", 0.0859, 0.1007, 0.8127], ["O", 0.8023, 0.5143, 0.8149], ["O", 0.8864, 0.2932, 0.4505], ["O", 0.379, 0.5095, 0.4315], ["Ti", 0.4766, 0.7092, 0.7668], ["Ga", 0.1789, 0.6794, 0.575], ["N", 0.7632, 0.9458, 0.4381], ["N", 0.775, 0.5844, 0.5363], ["O", 0.6726, 0.6181, 0.4314], ["Ti", 0.7294, 0.6981, 0.5738], ["O", 0.8394, 0.5917, 0.322], ["O", 0.8675, 0.7978, 0.6138], ["Ga", 0.6138, 0.2735, 0.6447], ["H", 0.5293, 0.6462, 0.2325], ["H", 0.9074, 0.8711, 0.2248], ["H", 0.546, 0.792, 0.2107], ["H", 0.0361, 0.2454, 0.2402], ["H", 0.3317, 0.2995, 0.8093], ["H", 0.6701, 0.755, 0.8386], ["H", 0.6888, 0.2339, 0.8787], ["H", 0.2706, 0.4181, 0.9205]]}, "structure_after_r2scan": {"lattice_angstrom": [[11.0, 0.0, 0.0], [-5.5, 9.526, 0.0], [0.0, 0.0, 26.968]], "sites_fractional": [["Mo", 0.1004, 0.64, 0.0595], ["S", 0.7672, 0.3067, 0.0011], ["S", 0.7666, 0.3066, 0.1167], ["Mo", 0.267, 0.9734, 0.0591], ["S", 0.9342, 0.6402, 0.0013], ["S", 0.9335, 0.6402, 0.1169], ["Mo", 0.0998, 0.1395, 0.0589], ["S", 0.7675, 0.8071, 0.001], ["S", 0.7668, 0.8065, 0.1168], ["Mo", 0.2662, 0.4733, 0.0588], ["S", 0.9337, 0.1405, 0.0011], ["S", 0.9338, 0.1398, 0.117], ["Mo", 0.4335, 0.8066, 0.0589], ["S", 0.0992, 0.474, 0.0016], ["S", 0.1003, 0.4729, 0.1171], ["Mo", 0.4337, 0.3063, 0.0587], ["S", 0.1003, 0.9731, 0.0011], ["S", 0.1004, 0.9736, 0.1169], ["Mo", 0.6002, 0.6402, 0.0586], ["S", 0.2669, 0.3062, 0.0013], ["S", 0.2669, 0.3065, 0.1166], ["Mo", 0.7673, 0.9735, 0.059], ["S", 0.433, 0.64, 0.0008], ["S", 0.4332, 0.6394, 0.1164], ["Mo", 0.6002, 0.1399, 0.059], ["S", 0.2665, 0.8063, 0.0012], ["S", 0.2677, 0.8071, 0.1171], ["Mo", 0.767, 0.4735, 0.0589], ["S", 0.4336, 0.1394, 0.001], ["S", 0.4338, 0.1403, 0.1168], ["Mo", 0.9338, 0.8068, 0.059], ["S", 0.6005, 0.4734, 0.0008], ["S", 0.5992, 0.4733, 0.1161], ["Mo", 0.9337, 0.3068, 0.0592], ["S", 0.6005, 0.9733, 0.0011], ["S", 0.6004, 0.9732, 0.1168], ["N", 0.3423, 0.6344, 0.5667], ["Ga", 0.2766, 0.8283, 0.7973], ["Ga", 0.1108, 0.911, 0.3791], ["O", 0.5654, 0.0151, 0.5685], ["Ti", 0.5844, 0.1708, 0.5263], ["Ga", 0.975, 0.309, 0.5178], ["Ga", 0.1248, 0.1783, 0.5791], ["O", 0.3065, 0.2177, 0.717], ["Ga", 0.0755, 0.0666, 0.2827], ["Ga", 0.5982, 0.0517, 0.8013], ["O", 0.0918, 0.0192, 0.5434], ["O", 0.0358, 0.5569, 0.538], ["Ga", 0.2055, 0.4349, 0.4214], ["Ti", 0.5562, 0.8143, 0.3103], ["O", 0.7737, 0.3381, 0.7329], ["O", 0.1847, 0.073, 0.3353], ["O", 0.3576, 0.7225, 0.3161], ["O", 0.7983, 0.2975, 0.5382], ["O", 0.5671, 0.43, 0.7764], ["O", 0.56, 0.2878, 0.5795], ["O", 0.082, 0.7883, 0.6626], ["N", 0.4899, 0.7841, 0.4891], ["N", 0.2382, 0.8915, 0.7382], ["N", 0.1121, 0.2615, 0.391], ["O", 0.495, 0.4949, 0.5117], ["Ga", 0.5212, 0.4557, 0.4456], ["O", 0.1735, 0.843, 0.5659], ["N", 0.972, 0.888, 0.2594], ["O", 0.5725, 0.392, 0.6788], ["O", 0.3878, 0.5883, 0.812], ["O", 0.9864, 0.1498, 0.4956], ["Ti", 0.9834, 0.5809, 0.358], ["N", 0.0484, 0.409, 0.8057], ["Ga", 0.9962, 0.5532, 0.8062], ["Ti", 0.3019, 0.7711, 0.3753], ["Ga", 0.2367, 0.1877, 0.3928], ["Ga", 0.9202, 0.1476, 0.4215], ["Ga", 0.5195, 0.648, 0.6551], ["O", 0.3818, 0.0796, 0.5084], ["O", 0.4985, 0.1074, 0.6708], ["N", 0.7362, 0.5431, 0.2255], ["O", 0.2896, 0.6425, 0.7323], ["O", 0.4237, 0.2864, 0.4109], ["Ti", 0.2195, 0.7383, 0.687], ["O", 0.9998, 0.438, 0.3324], ["Ga", 0.0971, 0.1439, 0.701], ["Ti", 0.4549, 0.129, 0.4401], ["O", 0.1884, 0.5932, 0.4071], ["N", 0.5874, 0.8174, 0.6234], ["O", 0.7513, 0.1299, 0.6563], ["Ti", 0.5554, 0.849, 0.5575], ["Ti", 0.5702, 0.9155, 0.4417], ["Ti", 0.1892, 0.9457, 0.4974], ["O", 0.1831, 0.7776, 0.4735], ["O", 0.8508, 0.6632, 0.7241], ["Ga", 0.7686, 0.3445, 0.4347], ["N", 0.0963, 0.2411, 0.2733], ["Ga", 0.2182, 0.4433, 0.8388], ["N", 0.5185, 0.736, 0.24], ["O", 0.2993, 0.3406, 0.5787], ["Ga", 0.8526, 0.9622, 0.7865], ["O", 0.2148, 0.4459, 0.905], ["Ga", 0.1181, 0.4562, 0.7366], ["O", 0.3515, 0.8364, 0.6432], ["Ti", 0.0872, 0.5929, 0.4684], ["Ga", 0.0329, 0.8419, 0.7231], ["N", 0.6967, 0.7664, 0.7985], ["O", 0.3432, 0.4777, 0.6628], ["O", 0.6883, 0.7501, 0.3243], ["Ga", 0.488, 0.4053, 0.5702], ["O", 0.557, 0.8146, 0.3824], ["O", 0.148, 0.574, 0.6364], ["Ti", 0.8939, 0.9551, 0.496], ["O", 0.5391, 0.616, 0.7216], ["N", 0.0252, 0.2854, 0.6973], ["Ga", 0.9225, 0.2939, 0.6331], ["O", 0.9589, 0.8366, 0.4771], ["Ga", 0.8492, 0.4753, 0.5659], ["N", 0.8306, 0.4131, 0.6346], ["Ga", 0.8255, 0.1952, 0.7206], ["N", 0.2142, 0.0306, 0.4326], ["Ga", 0.8597, 0.7611, 0.3077], ["O", 0.458, 0.8659, 0.8101], ["Ga", 0.7338, 0.7947, 0.3943], ["N", 0.7539, 0.4538, 0.2269], ["O", 0.1626, 0.4607, 0.4869], ["O", 0.5901, 0.5671, 0.6092], ["O", 0.2479, 0.3003, 0.8118], ["O", 0.6117, 0.3222, 0.4707], ["O", 0.6187, 0.0909, 0.4683], ["O", 0.7401, 0.8531, 0.5378], ["N", 0.9129, 0.5462, 0.4322], ["O", 0.4213, 0.9468, 0.4053], ["O", 0.5064, 0.1463, 0.7761], ["O", 0.5395, 0.8787, 0.7167], ["O", 0.6017, 0.9939, 0.2991], ["N", 0.9529, 0.083, 0.8418], ["O", 0.9223, 0.8494, 0.3703], ["O", 0.8549, 0.1443, 0.3537], ["Ga", 0.8668, 0.5132, 0.6966], ["O", 0.6485, 0.2361, 0.3822], ["Ti", 0.5557, 0.9552, 0.6588], ["O", 0.1334, 0.7105, 0.8339], ["O", 0.0362, 0.5749, 0.7301], ["Ga", 0.0782, 0.9011, 0.609], ["Ti", 0.4577, 0.4063, 0.7182], ["Ga", 0.6877, 0.1318, 0.3431], ["Ga", 0.8965, 0.2143, 0.8269], ["Ti", 0.2375, 0.4722, 0.609], ["N", 0.7192, 0.2229, 0.8411], ["O", 0.1168, 0.0798, 0.6374], ["N", 0.0459, 0.3022, 0.5835], ["Ga", 0.836, 0.6423, 0.4693], ["Ga", 0.376, 0.0849, 0.7243], ["Ga", 0.0313, 0.2898, 0.329], ["Ga", 0.6723, 0.3307, 0.7919], ["Ga", 0.2901, 0.6431, 0.2458], ["Ga", 0.7292, 0.6179, 0.779], ["N", 0.001, 0.9861, 0.7419], ["N", 0.768, 0.0781, 0.7733], ["N", 0.1432, 0.7704, 0.3552], ["Ga", 0.3843, 0.5848, 0.5007], ["Ga", 0.1245, 0.0851, 0.832], ["O", 0.8147, 0.5224, 0.8126], ["O", 0.9057, 0.2983, 0.4483], ["O", 0.3919, 0.5203, 0.4328], ["Ti", 0.483, 0.7178, 0.7689], ["Ga", 0.2025, 0.6939, 0.5775], ["N", 0.786, 0.9531, 0.4387], ["N", 0.7888, 0.5893, 0.5365], ["O", 0.6877, 0.6255, 0.4296], ["Ti", 0.7473, 0.7047, 0.5744], ["O", 0.8576, 0.5966, 0.3225], ["O", 0.8855, 0.8034, 0.6141], ["Ga", 0.6274, 0.2789, 0.6441], ["H", 0.5395, 0.6602, 0.2286], ["H", 0.9272, 0.8781, 0.2256], ["H", 0.5527, 0.8087, 0.2124], ["H", 0.0544, 0.2515, 0.241], ["H", 0.3448, 0.3253, 0.8165], ["H", 0.6877, 0.7648, 0.8363], ["H", 0.6972, 0.2387, 0.8765], ["H", 0.2551, 0.3941, 0.9197]]}, "definitions": "The barrier for holes is the channel's valence edge less the insulator's, and that for electrons is the insulator's conduction edge less the channel's. By our own rule, the glass's valence edge passes over one filled level for every 20 anions, which in oxides usually puts it 0.2 to 0.7 eV under the highest, and with nitrogen can put it further. Its conduction edge passes over up to as many empty levels that are spread over fewer than ten atoms.", "run_times": ["r²SCAN and HSE06 on the channel in our DFT code, 2 runs (3 to 12 atoms): 8 to 30 s each on 16 vCPUs (AMD EPYC, Intel Xeon).", "melt, quench and vibrations of the glass with PET-MAD, 6 runs (122 atoms): 1,941 to 3,144 s each on 4 vCPUs (AMD EPYC).", "r²SCAN relaxation of the glass in our DFT code, 6 runs (122 atoms): 311 to 630 s each on 16 vCPUs (AMD EPYC, Intel Xeon).", "levels of the glass in our DFT code, once with HSE06 and twice with dielectric-dependent PBE0, 6 runs (122 atoms): 480 to 1,030 s each on 16 vCPUs (AMD EPYC, Intel Xeon).", "melt and quench of the film with PET-MAD, 16 runs (143 atoms): 1,013 to 3,450 s each on 4 vCPUs (AMD EPYC, Intel Xeon).", "relaxation of the sheet on the film with PET-MAD and D3, 16 runs (179 atoms): 455 to 919 s each on 4 vCPUs (AMD EPYC).", "r²SCAN+rVV10 relaxation of the stack in our DFT code, 16 runs (179 atoms): 74 to 144 s each on 16 vCPUs (AMD EPYC, Intel Xeon)."]}